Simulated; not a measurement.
{"formula": "Na3PaU2S6", "space_group": "C2/m", "property": "orbital make-up of the electronic states", "method": {"name": "r²SCAN, with Löwdin's projections of the states", "program": "our DFT code", "known_error": "In our tests on 61 crystals, our DFT code and VASP agreed within 0.05 eV on a centre and 1 point on a share nine times in ten, but another choice of orbitals often changes a share by 10 to 60% of itself, and typically moves a centre by 0.1 eV, or by 0.3 for an early metal's d and 0.7 for a metal's p."}, "notes": ["Our DFT code projects the states on free atoms' orbitals, made orthogonal by Löwdin's method, and our own script averages over energy, so counts and shares are approximate.", "A shell's centre is the mean energy of the middle 80% of its filled states, over all its element's atoms, and its marks are the means around their 10% and 90% points. Its count includes its share of the bonds, so a formally empty shell has one too.", "Energies are from the Fermi level, and states are counted down to −12 eV, or −17 for Pa 6d, U 6d and S 3p. A shell may have gaps between its marks, so its centre is a mean and needn't be a level. Weight in a distant band can pull a mark far out, and the centre too.", "In reality the 5f states of Pa and U are much changed by spin–orbit coupling and by correlation, which are left out, so their figures are only a rough guide.", "Densities of states are of both spins, and are converged to about 5%, except beside narrow peaks and in dips. Those at the Fermi level are averaged over about 0.1 eV, so beside a steep edge they take in its tail.", "The rest of the states lies in shells that aren't named, such as most elements' outer s, or in no orbital, as between the atoms. Most metals' empty p shells aren't projected on, so their neighbours' counts and shares take in part of that weight.", "The d shells of Pa and U are wide enough to take in part of the neighbours' states, so their weight in the filled states and at the Fermi level can be too high.", "The remaining notes are on the crystal's structure and ground state.", "Few compounds of Pa have been made, so a missing competing phase is likelier than usual.", "A partly filled 5f shell has several states in r²SCAN, and a calculation can end in one that is up to 0.1 eV per atom above the lowest, with another gap and another ranking of the magnetic orders.", "The ground state's moments on protactinium and uranium are the spins alone, without the orbital moments that spin–orbit coupling brings. The real moments on protactinium and uranium, and their order, may be quite different, or they may vanish.", "r²SCAN puts the filled 5f levels of protactinium and uranium too high and the empty ones too low, which can close a gap.", "r²SCAN can give a metal moments that are too large, or that the real one lacks, and can choose the wrong order."], "values": {"filled_shells": {"Pa 6d": {"electrons_per_atom": 2.5, "centre_eV": null, "lower_mark_eV": null, "upper_mark_eV": -1.1}, "Pa 5f": {"electrons_per_atom": 1.8, "centre_eV": -1.49, "lower_mark_eV": -4.2, "upper_mark_eV": -0.2}, "U 6d": {"electrons_per_atom": 2.3, "centre_eV": null, "lower_mark_eV": null, "upper_mark_eV": -0.5}, "U 5f": {"electrons_per_atom": 3.0, "centre_eV": -1.06, "lower_mark_eV": -3.3, "upper_mark_eV": -0.5}, "S 3p": {"electrons_per_atom": 4.6, "centre_eV": -4.22, "lower_mark_eV": -5.4, "upper_mark_eV": -3.4}}, "states_at_the_fermi_level_per_eV_per_atom": 0.3, "mean_states_per_eV_per_atom_in_ranges_from_the_fermi_level": {"−1.5 to 0 eV": 0.45, "−0.3 to 0 eV": 0.25, "0 to 0.3 eV": 0.45, "0 to 1.5 eV": 1.36}, "shares_at_the_fermi_level_percent": {"Pa 5f": 45, "U 5f": 23, "U 6d": 18, "S 3p": 7, "Pa 6d": 3, "the rest": 4}, "states_at_the_fermi_level_per_eV_per_atom_of_its_element": {"Pa 6d": 0.11, "Pa 5f": 1.61, "U 6d": 0.33, "U 5f": 0.42, "S 3p": 0.041}}, "structure": {"cell": {"a": 6.862, "b": 11.884, "c": 7.18, "beta": 108.59}, "sites": [["Na", "2a", 0, 0, 0], ["Na", "4g", 0, 0.3323, 0], ["Pa", "2d", 0, 0.5, 0.5], ["U", "4h", 0, 0.1667, 0.5], ["S", "4i", 0.2512, 0, 0.7369], ["S", "8j", 0.2431, 0.3361, 0.7375]], "relaxed_in": "r²SCAN", "starting_structure": "a calculated one from the Alexandria database"}, "ground_state": {"method": "r²SCAN", "program": "our DFT code", "energy_above_hull_meV_per_atom": 15, "magnetic_order": "antiferromagnetic"}, "notes_on_the_results": {"notes": ["Part of Pa 6d lies far down, among the s bands, which pull its lower mark down to −13.9 eV, and can pull its centre too, which comes out at −5.36 eV, so neither is given as a value.", "Part of U 6d lies far down, among the s bands, which pull its lower mark down to −13.4 eV, and can pull its centre too, which comes out at −4.97 eV, so neither is given as a value.", "Within 1.5 eV of the Fermi level the density of states, per eV and atom and averaged over about 0.1 eV, is highest (2.13) at +0.95 eV. Unaveraged, it is under 0.002, as in a gap or a very light band, from about −3.18 to −1.13 eV."]}, "run_times": {"this_property": ["Our DFT code, r²SCAN single point with density of states (24 atoms, 108 k-points, 605-point k-mesh for the density of states, spin-polarised): 2.4 min on 16 vCPUs (Intel Xeon)."]}}